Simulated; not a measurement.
{"formula": "ScNi3", "space_group": "R-3m", "property": "Bader charges", "method": {"name": "r²SCAN, with Bader's analysis of the density", "program": "our DFT code", "known_error": "In our tests on over 100 crystals, our DFT code's and VASP's mean charges of an element differed by 0.01 e in the median, and by about 0.3 e at most, in perchlorates, where our DFT code's match a calculation with all the electrons."}, "notes": ["Sites are numbered by element in the order of the structure's list, and are given only where an element's atoms differ by 0.05 e or more.", "A Bader charge is not an oxidation state: in a salt it's usually smaller, and in an alloy it also counts how the atoms share the space.", "Our own script averages the atoms' charges, and gives any maximum of the density on a bond between two like atoms of a non-metal or metalloid to those atoms.", "Electrons between the atoms, as in an electride, count as an atom's unless the density has a maximum there."], "caution": "The crystal's structure or ground state is in some doubt; see the notes after the results.", "values": {"mean_charges_e": {"Sc": 1.57, "Ni": -0.52}, "charges_of_unlike_sites_e": {"Sc1": 1.64, "Sc2": 1.53, "Ni1": -0.67, "Ni2": -0.37, "Ni3": -0.55}, "mean_basin_volumes_Å3": {"Sc": 10.6, "Ni": 13.6}}, "structure": {"cell": {"a": 4.773, "c": 23.52}, "sites": [["Sc", "3a", 0, 0, 0], ["Sc", "6c", 0, 0, 0.1393], ["Ni", "3b", 0, 0, 0.5], ["Ni", "6c", 0, 0, 0.3337], ["Ni", "18h", 0.1651, 0.8349, 0.25]], "relaxed_in": "r²SCAN", "starting_structure": "a calculated one from the Alexandria database"}, "ground_state": {"method": "r²SCAN", "program": "our DFT code", "energy_above_hull_meV_per_atom": 0, "magnetic_order": "ferromagnetic"}, "notes_on_the_results": {"notes": ["The remaining notes are on the crystal's structure and ground state.", "Learned potentials relaxed some other structures of this formula and put them higher, and DFT didn't calculate them, so one may still be lower.", "DFT often gives a metal weak moments that the real one lacks, so this one's may not be real."]}, "run_times": {"this_property": ["Our DFT code, r²SCAN single point with Bader charges (12 atoms, 784 k-points, spin-polarised): 42 s on 16 vCPUs (AMD EPYC)."]}}